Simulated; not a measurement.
{"series": "The ions of ZrF4L (L neutral), in the gas", "what_changes": "the ligand L", "about": "These values are gathered from the members' own records, and the series may have further members that aren't given here. A pair of members is compared in the methods that have both. The methods disagree on it if two put it in opposite orders, each by more than any stated margin, and it's otherwise too close to tell if one is within that margin. Signs are counted likewise. A percentage is null where the mean size is within the margin. Agreement between methods doesn't show that they're right.", "quantities": [{"quantity": "the vertical ionisation energy, in eV", "methods_and_checks": ["Single points in PySCF, in a triple-zeta basis with diffuse functions (quadruple zeta for CCSD(T)), on ωB97X-D3(BJ) structures, with a shared spin–orbit shift and, unless the value is vertical, zero-point energy. A member may never have been made. The check that follows covers only the members that are marked as within it. On 24 measured vertical ionisation energies of transition metals' compounds (d⁰ and d¹⁰ halides and oxides, metallocenes and two carbonyls), ωB97M-V is off by a mean of 0.22 eV (2.3%), which passes the limit of 5% that was set beforehand, as do its trends."], "members": [{"member": "ZrF4(C2H4) (L = C2H4, ethylene)", "ωB97M-V": 11.62, "PBE0-D3(BJ)": 11.48, "r²SCAN-D4": 11.27, "B2GP-PLYP-D3(BJ)": 11.66, "CCSD(T)": 11.86}, {"member": "ZrF4(CO) (L = CO, carbonyl)", "ωB97M-V": 14.14, "PBE0-D3(BJ)": 13.61, "r²SCAN-D4": 13.03, "B2GP-PLYP-D3(BJ)": 14.07, "CCSD(T)": 14.44}, {"member": "ZrF4(PH3) (L = PH3, phosphine)", "ωB97M-V": 11.64, "PBE0-D3(BJ)": 11.41, "r²SCAN-D4": 11.14, "B2GP-PLYP-D3(BJ)": 11.58, "CCSD(T)": 11.72}, {"member": "ZrF4(PMe3) (L = PMe3, trimethylphosphine)", "ωB97M-V": 9.87, "PBE0-D3(BJ)": 9.64, "r²SCAN-D4": 9.41, "B2GP-PLYP-D3(BJ)": 9.8}, {"member": "ZrF4(AsH3) (L = AsH3, arsine)", "ωB97M-V": 11.4, "PBE0-D3(BJ)": 11.26, "r²SCAN-D4": 11.04, "B2GP-PLYP-D3(BJ)": 11.39, "CCSD(T)": 11.48}, {"member": "ZrF4(NH3) (L = NH3, ammine)", "ωB97M-V": 12.95, "PBE0-D3(BJ)": 12.52, "r²SCAN-D4": 12.02, "B2GP-PLYP-D3(BJ)": 13.04, "CCSD(T)": 13.16}, {"member": "ZrF4(NHMe2) (L = NHMe2, dimethylamine)", "ωB97M-V": 11.22, "PBE0-D3(BJ)": 10.96, "r²SCAN-D4": 10.65, "B2GP-PLYP-D3(BJ)": 11.23}, {"member": "ZrF4(NMe3) (L = NMe3, trimethylamine)", "ωB97M-V": 10.7, "PBE0-D3(BJ)": 10.46, "r²SCAN-D4": 10.2, "B2GP-PLYP-D3(BJ)": 10.71}, {"member": "ZrF4(py) (L = py, pyridine)", "ωB97M-V": 10.57, "PBE0-D3(BJ)": 10.55, "r²SCAN-D4": 10.45, "B2GP-PLYP-D3(BJ)": 10.67}, {"member": "ZrF4(NCMe) (L = NCMe, acetonitrile)", "note": "ωB97M-V is 0.45 eV from CCSD(T) for this value, so the main value is unsure.", "ωB97M-V": 13.33, "PBE0-D3(BJ)": 12.63, "r²SCAN-D4": 11.99, "B2GP-PLYP-D3(BJ)": 13.49, "CCSD(T)": 13.77}, {"member": "ZrF4(OH2) (L = OH2, aqua)", "note": "ωB97M-V is 0.41 eV from CCSD(T) for this value, so the main value is unsure.", "ωB97M-V": 13.79, "PBE0-D3(BJ)": 13.19, "r²SCAN-D4": 12.54, "B2GP-PLYP-D3(BJ)": 14.2, "CCSD(T)": 14.2}, {"member": "ZrF4(OMe2) (L = OMe2, dimethyl ether)", "ωB97M-V": 11.66, "PBE0-D3(BJ)": 11.44, "r²SCAN-D4": 11.11, "B2GP-PLYP-D3(BJ)": 11.77}, {"member": "ZrF4(thf) (L = thf, tetrahydrofuran)", "ωB97M-V": 11.1, "PBE0-D3(BJ)": 10.88, "r²SCAN-D4": 10.58, "B2GP-PLYP-D3(BJ)": 11.23}, {"member": "ZrF4(SMe2) (L = SMe2, dimethyl sulfide)", "ωB97M-V": 10.22, "PBE0-D3(BJ)": 10.05, "r²SCAN-D4": 9.86, "B2GP-PLYP-D3(BJ)": 10.19}], "agreement": {"margin": 0.05, "all methods": {"on_each_member's_sign": {"agree": 14, "disagree": 0}, "on_each_pair's_order": {"agree": 84, "disagree": 3, "too_close_to_tell": 4}}, "PBE0-D3(BJ) against ωB97M-V": {"on_each_member's_sign": {"agree": 14, "disagree": 0}, "on_each_pair's_order": {"agree": 87, "disagree": 1, "too_close_to_tell": 3}, "mean_difference": -0.295, "mean_absolute_difference_as_percent_of_the_mean_size": 2.5, "mean_absolute_difference_in_changes_between_members_as_percent_of_their_mean_size": 14.0}, "r²SCAN-D4 against ωB97M-V": {"on_each_member's_sign": {"agree": 14, "disagree": 0}, "on_each_pair's_order": {"agree": 86, "disagree": 1, "too_close_to_tell": 4}, "mean_difference": -0.637, "mean_absolute_difference_as_percent_of_the_mean_size": 5.4, "mean_absolute_difference_in_changes_between_members_as_percent_of_their_mean_size": 26.7}, "B2GP-PLYP-D3(BJ) against ωB97M-V": {"on_each_member's_sign": {"agree": 14, "disagree": 0}, "on_each_pair's_order": {"agree": 85, "disagree": 1, "too_close_to_tell": 5}, "mean_difference": 0.0586, "mean_absolute_difference_as_percent_of_the_mean_size": 0.8, "mean_absolute_difference_in_changes_between_members_as_percent_of_their_mean_size": 8.8}, "CCSD(T) against ωB97M-V": {"on_each_member's_sign": {"agree": 7, "disagree": 0}, "on_each_pair's_order": {"agree": 20, "disagree": 0, "too_close_to_tell": 1}, "mean_difference": 0.251, "mean_absolute_difference_as_percent_of_the_mean_size": 2.0, "mean_absolute_difference_in_changes_between_members_as_percent_of_their_mean_size": 12.8}}}, {"quantity": "the adiabatic ionisation energy, in eV", "methods_and_checks": ["Single points in PySCF, in a triple-zeta basis with diffuse functions (quadruple zeta for CCSD(T)), on ωB97X-D3(BJ) structures, with a shared spin–orbit shift and, unless the value is vertical, zero-point energy. A member may never have been made. Each ion has the lowest form that any start reached. Other isomers weren't searched for, and may lie lower. The check that follows covers only the members that are marked as within it. On 23 measured adiabatic ionisation energies of transition metals' compounds (small oxides, carbonyls, Cp compounds and three monofluorides), ωB97M-V is off by a mean of 0.22 eV (2.9%), which passes the limit of 5% that was set beforehand, as do its trends."], "members": [{"member": "ZrF4(C2H4) (L = C2H4, ethylene)", "note": "ZrF4(C2H4)⁺ has 2 stretched or broken Zr–C bonds (4.07, 4.58 Å). Without the long bonds, its pieces are ZrF4 (Hirshfeld charge +0.23) and C2H4 (Hirshfeld charge +0.77). So this value isn't comparable with an intact ion's.", "ωB97M-V": 10.12, "PBE0-D3(BJ)": 10.03, "r²SCAN-D4": 9.97, "B2GP-PLYP-D3(BJ)": 10.18, "CCSD(T)": 10.33}, {"member": "ZrF4(CO) (L = CO, carbonyl)", "note": "ZrF4(CO)⁺ has 1 stretched or broken Zr–C bond (3.63 Å). Without the long bond, its pieces are ZrF4 (Hirshfeld charge +0.59) and CO (Hirshfeld charge +0.41). They share the spin, and are closest at F and C (1.58 Å). DFT tends to favour such a sharing of the charge falsely. So this value isn't comparable with an intact ion's.", "ωB97M-V": 12.25, "PBE0-D3(BJ)": 11.92, "r²SCAN-D4": 11.8, "B2GP-PLYP-D3(BJ)": 12.23, "CCSD(T)": 12.34}, {"member": "ZrF4(PH3) (L = PH3, phosphine)", "note": "ZrF4(PH3)⁺ has 1 stretched or broken Zr–P bond (4.29 Å). Without the long bond, its pieces are ZrF4 (Hirshfeld charge +0.21) and PH3 (Hirshfeld charge +0.79). So this value isn't comparable with an intact ion's.", "ωB97M-V": 9.71, "PBE0-D3(BJ)": 9.59, "r²SCAN-D4": 9.52, "B2GP-PLYP-D3(BJ)": 9.69, "CCSD(T)": 9.76}, {"member": "ZrF4(PMe3) (L = PMe3, trimethylphosphine)", "ωB97M-V": 8.45, "PBE0-D3(BJ)": 8.28, "r²SCAN-D4": 8.16, "B2GP-PLYP-D3(BJ)": 8.43}, {"member": "ZrF4(AsH3) (L = AsH3, arsine)", "note": "ZrF4(AsH3)⁺ has 1 stretched or broken Zr–As bond (4.42 Å). Without the long bond, its pieces are ZrF4 (Hirshfeld charge +0.18) and AsH3 (Hirshfeld charge +0.82). So this value isn't comparable with an intact ion's.", "ωB97M-V": 9.55, "PBE0-D3(BJ)": 9.51, "r²SCAN-D4": 9.51, "B2GP-PLYP-D3(BJ)": 9.6, "CCSD(T)": 9.57}, {"member": "ZrF4(NH3) (L = NH3, ammine)", "note": "ZrF4(NH3)⁺ has 1 stretched or broken Zr–N bond (4.57 Å). Without the long bond, its pieces are ZrF4 (Hirshfeld charge +0.20) and NH3 (Hirshfeld charge +0.80). So this value isn't comparable with an intact ion's.", "ωB97M-V": 10.43, "PBE0-D3(BJ)": 10.25, "r²SCAN-D4": 10.2, "B2GP-PLYP-D3(BJ)": 10.38, "CCSD(T)": 10.44}, {"member": "ZrF4(NHMe2) (L = NHMe2, dimethylamine)", "note": "ZrF4(NHMe2)⁺ has 1 stretched or broken Zr–N bond (4.71 Å). Without the long bond, its pieces are ZrF4 (Hirshfeld charge +0.13) and C2H7N (Hirshfeld charge +0.87). So this value isn't comparable with an intact ion's.", "ωB97M-V": 8.92, "PBE0-D3(BJ)": 8.68, "r²SCAN-D4": 8.63, "B2GP-PLYP-D3(BJ)": 8.95}, {"member": "ZrF4(NMe3) (L = NMe3, trimethylamine)", "note": "ZrF4(NMe3)⁺ has 1 stretched or broken Zr–N bond (4.83 Å). Without the long bond, its pieces are ZrF4 (Hirshfeld charge +0.06) and C3H9N (Hirshfeld charge +0.94). So this value isn't comparable with an intact ion's.", "ωB97M-V": 8.65, "PBE0-D3(BJ)": 8.4, "r²SCAN-D4": 8.34, "B2GP-PLYP-D3(BJ)": 8.7}, {"member": "ZrF4(py) (L = py, pyridine)", "note": "ZrF4(py)⁺ has 1 stretched or broken Zr–N bond (3.77 Å). Without the long bond, its pieces are ZrF4 (Hirshfeld charge +0.07) and C5H5N (Hirshfeld charge +0.93). So this value isn't comparable with an intact ion's.", "ωB97M-V": 9.94, "PBE0-D3(BJ)": 9.72, "r²SCAN-D4": 9.6, "B2GP-PLYP-D3(BJ)": 10.01}, {"member": "ZrF4(NCMe) (L = NCMe, acetonitrile)", "note": "ZrF4(NCMe)⁺ has 1 stretched or broken Zr–F bond (4.25 Å) and 1 new F–C contact at a bonding distance (1.30 Å). So this value isn't comparable with an intact ion's.", "ωB97M-V": 11.03, "PBE0-D3(BJ)": 10.68, "r²SCAN-D4": 10.68, "B2GP-PLYP-D3(BJ)": 11.22, "CCSD(T)": 11.29}, {"member": "ZrF4(OH2) (L = OH2, aqua)", "note": "ZrF4(OH2)⁺ has 1 stretched or broken Zr–O bond (4.40 Å). Without the long bond, its pieces are ZrF4 (Hirshfeld charge +0.40) and OH2 (Hirshfeld charge +0.60). DFT tends to favour such a sharing of the charge falsely. So this value isn't comparable with an intact ion's.", "ωB97M-V": 11.81, "PBE0-D3(BJ)": 11.6, "r²SCAN-D4": 11.61, "B2GP-PLYP-D3(BJ)": 11.82, "CCSD(T)": 11.9}, {"member": "ZrF4(OMe2) (L = OMe2, dimethyl ether)", "note": "ZrF4(OMe2)⁺ has 1 stretched or broken Zr–O bond (4.31 Å). Without the long bond, its pieces are ZrF4 (Hirshfeld charge +0.10) and C2H6O (Hirshfeld charge +0.90). So this value isn't comparable with an intact ion's.", "ωB97M-V": 10.32, "PBE0-D3(BJ)": 10.06, "r²SCAN-D4": 10.01, "B2GP-PLYP-D3(BJ)": 10.46}, {"member": "ZrF4(thf) (L = thf, tetrahydrofuran)", "note": "ZrF4(thf)⁺ has 1 stretched or broken Zr–O bond (4.23 Å). Without the long bond, its pieces are ZrF4 (Hirshfeld charge +0.07) and C4H8O (Hirshfeld charge +0.93). So this value isn't comparable with an intact ion's.", "ωB97M-V": 9.95, "PBE0-D3(BJ)": 9.69, "r²SCAN-D4": 9.61, "B2GP-PLYP-D3(BJ)": 10.11}, {"member": "ZrF4(SMe2) (L = SMe2, dimethyl sulfide)", "note": "ZrF4(SMe2)⁺ has 1 stretched or broken Zr–S bond (4.62 Å). Without the long bond, its pieces are ZrF4 (Hirshfeld charge +0.08) and C2H6S (Hirshfeld charge +0.91). So this value isn't comparable with an intact ion's.", "ωB97M-V": 8.99, "PBE0-D3(BJ)": 8.86, "r²SCAN-D4": 8.8, "B2GP-PLYP-D3(BJ)": 9.03}], "agreement": {"margin": 0.05, "all methods": {"on_each_member's_sign": {"agree": 14, "disagree": 0}, "on_each_pair's_order": {"agree": 87, "disagree": 1, "too_close_to_tell": 3}}, "PBE0-D3(BJ) against ωB97M-V": {"on_each_member's_sign": {"agree": 14, "disagree": 0}, "on_each_pair's_order": {"agree": 89, "disagree": 0, "too_close_to_tell": 2}, "mean_difference": -0.204, "mean_absolute_difference_as_percent_of_the_mean_size": 2.0, "mean_absolute_difference_in_changes_between_members_as_percent_of_their_mean_size": 8.0}, "r²SCAN-D4 against ωB97M-V": {"on_each_member's_sign": {"agree": 14, "disagree": 0}, "on_each_pair's_order": {"agree": 88, "disagree": 0, "too_close_to_tell": 3}, "mean_difference": -0.263, "mean_absolute_difference_as_percent_of_the_mean_size": 2.6, "mean_absolute_difference_in_changes_between_members_as_percent_of_their_mean_size": 9.1}, "B2GP-PLYP-D3(BJ) against ωB97M-V": {"on_each_member's_sign": {"agree": 14, "disagree": 0}, "on_each_pair's_order": {"agree": 89, "disagree": 1, "too_close_to_tell": 1}, "mean_difference": 0.0493, "mean_absolute_difference_as_percent_of_the_mean_size": 0.6, "mean_absolute_difference_in_changes_between_members_as_percent_of_their_mean_size": 6.3}, "CCSD(T) against ωB97M-V": {"on_each_member's_sign": {"agree": 7, "disagree": 0}, "on_each_pair's_order": {"agree": 21, "disagree": 0}, "mean_difference": 0.104, "mean_absolute_difference_as_percent_of_the_mean_size": 1.0, "mean_absolute_difference_in_changes_between_members_as_percent_of_their_mean_size": 8.9}}}, {"quantity": "the adiabatic electron affinity, in eV", "methods_and_checks": ["Single points in PySCF, in a triple-zeta basis with diffuse functions (quadruple zeta for CCSD(T)), on ωB97X-D3(BJ) structures, with a shared spin–orbit shift and, unless the value is vertical, zero-point energy. A member may never have been made. Each ion has the lowest form that any start reached. Other isomers weren't searched for, and may lie lower. The check that follows covers only the members that are marked as within it. On 36 measured adiabatic electron affinities of transition metals' compounds (mostly oxides and carbonyls, with only two halides), ωB97M-V is off by a mean of 0.20 eV (9.8%), which passes the limit of 12% that was set beforehand, as do its trends."], "members": [{"member": "ZrF4(C2H4) (L = C2H4, ethylene)", "ωB97M-V": 1.15, "PBE0-D3(BJ)": 1.23, "r²SCAN-D4": 1.27, "B2GP-PLYP-D3(BJ)": 1.15, "CCSD(T)": 1.13}, {"member": "ZrF4(CO) (L = CO, carbonyl)", "ωB97M-V": 1.06, "PBE0-D3(BJ)": 1.28, "r²SCAN-D4": 1.34, "B2GP-PLYP-D3(BJ)": 1.08, "CCSD(T)": 1.0}, {"member": "ZrF4(PH3) (L = PH3, phosphine)", "note": "ZrF4(PH3)⁻ has 1 stretched or broken Zr–P bond (4.44 Å). Without the long bond, its pieces are ZrF4 (Hirshfeld charge -0.93) and PH3 (Hirshfeld charge -0.07). So this value isn't comparable with an intact ion's. In PBE0-D3(BJ) and r²SCAN-D4 the first search's form of ZrF4(PH3)⁻ is lower than the one given, by up to 0.14 eV.", "ωB97M-V": 0.35, "PBE0-D3(BJ)": 0.33, "r²SCAN-D4": 0.37, "B2GP-PLYP-D3(BJ)": 0.24, "CCSD(T)": 0.33}, {"member": "ZrF4(PMe3) (L = PMe3, trimethylphosphine)", "note": "In ωB97M-V the anion lies above the neutral and a free electron, so it's at best metastable.", "ωB97M-V": -0.01, "PBE0-D3(BJ)": -0.03, "r²SCAN-D4": 0.04, "B2GP-PLYP-D3(BJ)": -0.06}, {"member": "ZrF4(AsH3) (L = AsH3, arsine)", "note": "ZrF4(AsH3)⁻ has 1 stretched or broken Zr–As bond (4.43 Å). Without the long bond, its pieces are ZrF4 (Hirshfeld charge -0.92) and AsH3 (Hirshfeld charge -0.08). So this value isn't comparable with an intact ion's. In PBE0-D3(BJ) and r²SCAN-D4 the first search's form of ZrF4(AsH3)⁻ is lower than the one given, by up to 0.10 eV.", "ωB97M-V": 0.45, "PBE0-D3(BJ)": 0.44, "r²SCAN-D4": 0.48, "B2GP-PLYP-D3(BJ)": 0.34, "CCSD(T)": 0.44}, {"member": "ZrF4(NH3) (L = NH3, ammine)", "note": "In ωB97M-V the anion lies above the neutral and a free electron, so it's at best metastable.", "ωB97M-V": -0.09, "PBE0-D3(BJ)": -0.02, "r²SCAN-D4": 0.02, "B2GP-PLYP-D3(BJ)": -0.09, "CCSD(T)": -0.09}, {"member": "ZrF4(NHMe2) (L = NHMe2, dimethylamine)", "note": "In ωB97M-V the anion lies above the neutral and a free electron, so it's at best metastable.", "ωB97M-V": -0.13, "PBE0-D3(BJ)": -0.1, "r²SCAN-D4": -0.06, "B2GP-PLYP-D3(BJ)": -0.17}, {"member": "ZrF4(NMe3) (L = NMe3, trimethylamine)", "note": "In ωB97M-V the anion lies above the neutral and a free electron, so it's at best metastable.", "ωB97M-V": -0.17, "r²SCAN-D4": -0.13, "B2GP-PLYP-D3(BJ)": -0.24}, {"member": "ZrF4(py) (L = py, pyridine)", "ωB97M-V": 0.99, "PBE0-D3(BJ)": 1.07, "r²SCAN-D4": 1.11, "B2GP-PLYP-D3(BJ)": 0.91}, {"member": "ZrF4(NCMe) (L = NCMe, acetonitrile)", "note": "ZrF4(NCMe)⁻ has 1 new Zr–C contact at a bonding distance (2.39 Å). So this value isn't comparable with an intact ion's.", "ωB97M-V": 0.66, "PBE0-D3(BJ)": 0.78, "r²SCAN-D4": 0.85, "B2GP-PLYP-D3(BJ)": 0.62, "CCSD(T)": 0.64}, {"member": "ZrF4(OH2) (L = OH2, aqua)", "note": "ZrF4(OH2)⁻ has 1 stretched or broken Zr–O bond (3.91 Å). Without the long bond, its pieces are ZrF4 (Hirshfeld charge -0.87) and OH2 (Hirshfeld charge -0.13). So this value isn't comparable with an intact ion's.", "ωB97M-V": 0.31, "PBE0-D3(BJ)": 0.37, "r²SCAN-D4": 0.36, "B2GP-PLYP-D3(BJ)": 0.31, "CCSD(T)": 0.31}, {"member": "ZrF4(OMe2) (L = OMe2, dimethyl ether)", "note": "In ωB97M-V the anion lies above the neutral and a free electron, so it's at best metastable.", "ωB97M-V": -0.08, "PBE0-D3(BJ)": -0.08, "r²SCAN-D4": -0.04, "B2GP-PLYP-D3(BJ)": -0.14}, {"member": "ZrF4(thf) (L = thf, tetrahydrofuran)", "note": "In ωB97M-V the anion lies above the neutral and a free electron, so it's at best metastable.", "ωB97M-V": -0.14, "r²SCAN-D4": -0.11, "B2GP-PLYP-D3(BJ)": -0.21}, {"member": "ZrF4(SMe2) (L = SMe2, dimethyl sulfide)", "note": "ZrF4(SMe2)⁻ has 1 stretched or broken S–C bond (3.20 Å). Without the long bond, its pieces are CH3F4SZr (Hirshfeld charge -1.00) and CH3 (Hirshfeld charge +0.00). So this value isn't comparable with an intact ion's.", "ωB97M-V": 0.61, "PBE0-D3(BJ)": 0.58, "r²SCAN-D4": 0.81, "B2GP-PLYP-D3(BJ)": 0.67}]}, {"quantity": "the peak of the total cross section for ionisation by electrons, in Å²", "methods_and_checks": ["The binary-encounter-Bethe (BEB) model, on PySCF's Hartree–Fock orbitals with its threshold moved to DFT's ionisation energy, or on G₀W₀'s levels from ωB97X-D3(BJ). Both have core potentials beyond Ne. On 1 measured peak cross section of a transition metal's compound, BEB on Hartree–Fock's levels is off by 0.30 Å² (2.0%), but that is too few to judge."], "members": [{"member": "ZrF4(C2H4) (L = C2H4, ethylene)", "BEB on Hartree–Fock's levels": 11.3, "BEB on G₀W₀'s levels": 13.4}, {"member": "ZrF4(CO) (L = CO, carbonyl)", "BEB on Hartree–Fock's levels": 9.23, "BEB on G₀W₀'s levels": 11.1}, {"member": "ZrF4(PH3) (L = PH3, phosphine)", "BEB on Hartree–Fock's levels": 10.8, "BEB on G₀W₀'s levels": 12.8}, {"member": "ZrF4(PMe3) (L = PMe3, trimethylphosphine)", "BEB on Hartree–Fock's levels": 17.7, "BEB on G₀W₀'s levels": 20.9}, {"member": "ZrF4(AsH3) (L = AsH3, arsine)", "BEB on Hartree–Fock's levels": 11.1, "BEB on G₀W₀'s levels": 12.9}, {"member": "ZrF4(NH3) (L = NH3, ammine)", "BEB on Hartree–Fock's levels": 9.6, "BEB on G₀W₀'s levels": 11.6}, {"member": "ZrF4(NHMe2) (L = NHMe2, dimethylamine)", "BEB on Hartree–Fock's levels": 14.0, "BEB on G₀W₀'s levels": 16.4}, {"member": "ZrF4(NMe3) (L = NMe3, trimethylamine)", "BEB on Hartree–Fock's levels": 16.2, "BEB on G₀W₀'s levels": 18.9}, {"member": "ZrF4(py) (L = py, pyridine)", "BEB on Hartree–Fock's levels": 17.3, "BEB on G₀W₀'s levels": 20.7}, {"member": "ZrF4(NCMe) (L = NCMe, acetonitrile)", "BEB on Hartree–Fock's levels": 12.4, "BEB on G₀W₀'s levels": 14.6}, {"member": "ZrF4(OH2) (L = OH2, aqua)", "BEB on Hartree–Fock's levels": 9.05, "BEB on G₀W₀'s levels": 10.9}, {"member": "ZrF4(OMe2) (L = OMe2, dimethyl ether)", "BEB on Hartree–Fock's levels": 13.3, "BEB on G₀W₀'s levels": 15.8}, {"member": "ZrF4(thf) (L = thf, tetrahydrofuran)", "BEB on Hartree–Fock's levels": 17.0, "BEB on G₀W₀'s levels": 20.1}, {"member": "ZrF4(SMe2) (L = SMe2, dimethyl sulfide)", "BEB on Hartree–Fock's levels": 15.0, "BEB on G₀W₀'s levels": 17.7}], "agreement": {"BEB on G₀W₀'s levels against BEB on Hartree–Fock's levels": {"on_each_member's_sign": {"agree": 14, "disagree": 0}, "on_each_pair's_order": {"agree": 91, "disagree": 0}, "mean_difference": 2.42, "mean_absolute_difference_as_percent_of_the_mean_size": 18.4, "mean_absolute_difference_in_changes_between_members_as_percent_of_their_mean_size": 16.9}}}, {"quantity": "the mean static electronic polarisability, in Å³", "methods_and_checks": ["ωB97M-V without its VV10 term, in PySCF, with all electrons in x2c-TZVPPall and diffuse functions. The polarisability is the electronic part alone, from the dipole in small static fields. The check that follows covers only the members that are marked as within it. On 16 measured polarisabilities (of hydrides, halides, three metallocenes and OsO4), ωB97M-V is off by a mean of 0.31 Å³ (3.6%), which passes the limit of 6% that was set beforehand, as do its trends."], "members": [{"member": "ZrF4(C2H4) (L = C2H4, ethylene)", "ωB97M-V": 9.09}, {"member": "ZrF4(CO) (L = CO, carbonyl)", "ωB97M-V": 7.16}, {"member": "ZrF4(PH3) (L = PH3, phosphine)", "ωB97M-V": 9.52}, {"member": "ZrF4(PMe3) (L = PMe3, trimethylphosphine)", "ωB97M-V": 14.9}, {"member": "ZrF4(AsH3) (L = AsH3, arsine)", "ωB97M-V": 10.2}, {"member": "ZrF4(NH3) (L = NH3, ammine)", "ωB97M-V": 7.11}, {"member": "ZrF4(NHMe2) (L = NHMe2, dimethylamine)", "ωB97M-V": 10.5}, {"member": "ZrF4(NMe3) (L = NMe3, trimethylamine)", "ωB97M-V": 12.3}, {"member": "ZrF4(py) (L = py, pyridine)", "ωB97M-V": 14.7}, {"member": "ZrF4(NCMe) (L = NCMe, acetonitrile)", "ωB97M-V": 9.76}, {"member": "ZrF4(OH2) (L = OH2, aqua)", "ωB97M-V": 6.52}, {"member": "ZrF4(OMe2) (L = OMe2, dimethyl ether)", "ωB97M-V": 9.98}, {"member": "ZrF4(thf) (L = thf, tetrahydrofuran)", "ωB97M-V": 12.8}, {"member": "ZrF4(SMe2) (L = SMe2, dimethyl sulfide)", "ωB97M-V": 12.3}]}]}